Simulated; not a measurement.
{"film": "amorphous In–Zn oxide (In:Zn = 1:5)", "defect": "an oxygen vacancy", "method": "Plane-wave PAW DFT in VASP 6.6.1, with the potentials In_d, Ga_d_GW, Zn, O and H, at 450 eV, in a periodic amorphous cell of about 72 metal atoms, made self-consistent at the one k-point (¼, ¼, ¼). Each run begins with a rough one in PBEsol, which in a charged cell gives a BRMIX warning, as it starts from neutral atoms. Every run is a single point at a structure that r²SCAN relaxed in our DFT code, in a cell that a learned potential had quenched. A defect's structure is a minimum from a search about one site. It needn't be the lowest there, nor its charge the stable one. The cell has one defect for about 100 O, and a uniform background cancels any charge. Its O are matched to the perfect film's by the least movement, which also names any vacant site, and a distance from the defect is from the nearest of that site and its H. r²SCAN and LAK are meta-GGAs, and HSE06 is a screened hybrid. A quadrupole coupling, as NMR sees it, is C_Q = eQV_zz/h, where V_zz is the largest principal value in size of the electric field gradient at the nucleus, with the atoms at rest and no spin. η is that tensor's asymmetry, from 0 to 1, and near 1 the sign of C_Q means little. Q is 2.85783 for ²H, −25.58 for ¹⁷O, 772 for ¹¹⁵In, 107 for ⁷¹Ga and 122 for ⁶⁷Zn, in mb (Pyykkö, Mol. Phys. 116, 1328, 2018), the last good to 8%. The cores are frozen, so their polarisation is left out. The atoms described are any H, any hydroxyl's O, the nearest metal to any H on metal and, where electrons are trapped, the nearby metal or pair of metals whose spheres gain most s electrons in r²SCAN. Beside an H, those must also match the metals that hold the electrons in our DFT code. If that leaves no O or no metal, the most changed one is added, which is that within 4 Å whose 1s level the defect moves most, up or down. In, Ga and Zn count as bonded to O within 2.65, 2.35 and 2.5 Å, and to H within 2.45, 2.2 and 2.25, and H to O within 1.3.", "film's_making": "The film is modelled by 6 cubic, periodic and stoichiometric cells of 150 atoms, with no surface and no hydrogen of their own. A learned potential cooled each from a melt, at 30 K/ps from 1,900 to 700 K, at no pressure. Most compositions were cooled more slowly, but those like this one then tend to crystallise. 2 more of this film's cells were dropped for beginning to crystallise. r²SCAN relaxed the cells to zero pressure, though a cube keeps a shear stress of about 1 GPa, and aged them: it put a vacancy (neutral, and +2) or a proton at each O, or a hydride beside each metal atom, relaxed, undid that and relaxed again, and kept any form that was over 0.04 eV lower with no O–O or metal–metal bond. A wider search can still find lower ones. A sputtered or ALD film isn't made so, and its structure may differ.", "known_errors": "Against PySCF's r²SCAN with all electrons in 11 small molecules, the gradients at In, Ga and Zn were on average 10 to 12% too small with the usual potentials, and 2 to 4% with semicore ones, which free the next s and p shells. With either they were about 4% too small at O, and 3% too large at H. In four cells of amorphous InGaZnO₄, semicore potentials raised In's by 10%, Ga's by 9% and Zn's by 4%. No value here is corrected for that. In five defects' cells with the usual potentials, a cutoff of 600 eV or four k-points moved an element's in r²SCAN by under 1% on average. No larger cell was tried, and no second code has repeated a film.", "lab_check": "Against seven measured couplings of Zn, Ga and O in crystalline oxides and hydroxides, r²SCAN's median miss was 20%, which misses our bar of 15%, LAK's 20% and HSE06's 18%. r²SCAN's were 20 to 26% too small at three Ga, 43% at the one Zn, and up to 17% too large at three O. With semicore potentials, which we tried afterwards, its median miss was 18%. We found none at In or H, or in a film.", "series": "Quadrupole couplings: oxygen vacancies in amorphous In–Zn oxide (In:Zn = 1:5)", "cell": {"name": "cell 6, site 72", "atoms_with_no_defect": "In12 Zn60 O78", "side_Å": 12.22, "film's_density_g/cm³": 5.92}, "charge": "0", "metals_about_the_vacant_site_in_the_perfect_film": "In2Zn2", "atoms_within_4_Å_of_the_defect_or_described_below,_by_their_numbers_in_this_cell,_xyz_in_Å": "the vacant site: 0.00 0.00 0.00; In 2: 1.30 -0.64 0.40; Zn 21: -1.86 0.26 0.63; In 8: -0.85 -1.07 -2.06; Zn 30: 0.78 2.26 0.70; O 139: 0.60 -2.30 -1.11; O 91: -1.39 2.18 0.81; O 127: -2.07 -1.84 -0.45; O 109: 0.36 2.59 -1.25; O 144: -1.87 0.77 -2.14; O 94: -1.51 0.05 2.61; O 85: 1.09 -0.33 -2.93; O 108: 1.63 -1.10 2.62; Zn 15: -0.31 -1.40 3.01; O 78: 3.19 -0.93 -0.54; Zn 31: -1.64 2.74 -1.12; Zn 62: 0.28 -3.41 0.49; In 5: 1.49 1.67 -2.67; O 137: 2.72 2.08 0.99; Zn 52: -0.69 1.79 3.16; O 123: -3.80 0.33 0.29; O 113: -0.60 -3.16 2.15", "about_this_form": ["In r²SCAN this form's highest filled level lies 0.3 to 0.7 eV under the conduction edge. ", "The perfect film here is a lower form of the cell, to which the search for this defect led.", "The film doesn't go back once this defect is undone, so its changes include a lasting rearrangement."], "nuclei": [{"nucleus": "¹⁷O of atom 113", "is": "the most changed O within 4 Å", "neighbours_(and_how_many_O_each_metal_has)": "Zn at 1.89 Å (4 O), Zn at 1.95 Å (4 O), Zn at 1.97 Å (4 O), Zn at 2.07 Å (4 O)", "from_the_defect_Å": 3.86, "in_the_perfect_film": "Zn at 1.86 Å (4 O), Zn at 1.90 Å (4 O), Zn at 1.91 Å (5 O)", "moved_from_there_Å": 0.65, "in_the_perfect_film_in_r²SCAN": {"C_Q_MHz": 4.46, "η": 0.24}, "C_Q_MHz": {"r²SCAN": 1.37, "LAK": 1.28, "HSE06": 1.42}, "η": {"r²SCAN": 0.72, "LAK": 0.77, "HSE06": 0.73}}, {"nucleus": "¹¹⁵In of atom 2", "is": "a metal with a share of the trapped electrons", "neighbours": "O at 2.13, 2.29 and 2.35 Å; nearest metal Zn at 2.95 Å", "from_the_defect_Å": 1.5, "in_the_perfect_film": "O at 2.09, 2.09, 2.15, 2.16 and 2.17 Å; nearest metal Zn at 2.82 Å", "moved_from_there_Å": 0.76, "s_electrons_gained_in_r²SCAN": 0.24, "in_the_perfect_film_in_r²SCAN": {"C_Q_MHz": 181, "η": 0.77}, "C_Q_MHz": {"r²SCAN": -345, "LAK": -354, "HSE06": -369}, "η": {"r²SCAN": 0.41, "LAK": 0.39, "HSE06": 0.42}}], "other_atoms_within_4_Å": {"columns": "the atom (and its neighbours), its distance from the defect in Å, C_Q in MHz in the perfect film in r²SCAN, the same here in r²SCAN, LAK and HSE06, and η here in r²SCAN", "rows": ["Zn 21 (4 O) 1.98 -14.4 16.8 16.9 16.9 0.70", "In 8 (5 O, was 6 O) 2.47 255 -206 -205 -218 0.61", "Zn 30 (4 O) 2.49 -21.4 34.4 34.9 34.4 0.27", "O 139 (In2Zn2) 2.62 2.19 3.51 3.32 3.59 0.38", "O 91 (Zn5) 2.71 2.37 -2.09 -2.02 -2.11 0.55", "O 127 (InZn3) 2.81 3.25 3.83 3.64 3.94 0.29", "O 109 (InZn3) 2.90 -2.90 -3.01 -2.87 -3.22 0.79", "O 144 (In2Zn2) 2.94 1.73 -1.74 -1.58 -1.90 0.92", "O 94 (InZn3) 3.01 -2.18 -2.20 -2.07 -2.38 0.60", "O 85 (In2Zn2) 3.14 -2.15 -1.89 -1.78 -2.04 0.97", "O 108 (In2Zn2) 3.27 4.40 3.31 3.17 3.49 0.54", "Zn 15 (4 O) 3.33 8.8 20.4 20.8 20.6 0.34", "O 78 (InZn3) 3.36 -1.26 -1.78 -1.63 -1.84 0.51", "Zn 31 (5 O) 3.38 -20.1 -21.1 -21.5 -21.7 0.49", "Zn 62 (4 O) 3.46 37.7 21.0 21.4 21.7 0.66", "In 5 (4 O) 3.48 -123 -112 -111 -118 0.18", "O 137 (Zn4) 3.56 4.10 3.24 3.09 3.33 0.59", "Zn 52 (5 O) 3.69 27.6 -22.3 -22.7 -23.1 0.81", "O 123 (InZn3) 3.83 -2.45 -1.35 -1.24 -1.37 0.52"]}, "run_times": ["r²SCAN ground state, with core levels and field gradients, in VASP, 2 runs (149 to 150 atoms): 334 to 444 s each on 16 vCPUs (AMD EPYC, Intel Xeon).", "LAK ground state, with core levels and field gradients, in VASP (149 atoms): 342 s on 16 vCPUs (AMD EPYC).", "HSE06 ground state, with core levels and field gradients, in VASP (149 atoms): 2,684 s on 16 vCPUs (AMD EPYC)."]}